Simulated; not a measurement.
{"formula": "La4CuAl", "space_group": "P2_1/m", "property": "plasma frequency and Fermi velocity", "method": {"name": "r²SCAN", "program": "The DFT code and BoltzTraP2 26.3.1", "known_error": "In our tests on 28 metals, its plasma frequencies missed the measured ones by 13% in the median and were mostly too high, most of all in the magnets Fe and FeSn, at 1.7 and 2.6 times the measured."}, "notes": ["BoltzTraP2 interpolated the bands from 9625 irreducible k-points. The sums over the Fermi surface are at 300 K, without spin–orbit coupling. The plasma frequency is Drude's, unscreened. All electrons are taken to have one mean free path λ, which isn't calculated. Correlations that make electrons heavier are left out."], "structure": {"cell": {"a": 5.417, "b": 7.354, "c": 8.973, "beta": 99.54}, "sites": [["La", "2e", 0.1599, 0.25, 0.0448], ["La", "2e", 0.7901, 0.25, 0.6216], ["La", "4f", 0.3314, 0.5218, 0.7229], ["Cu", "2e", 0.6432, 0.25, 0.9468], ["Al", "2e", 0.2239, 0.25, 0.4109]], "relaxed_in": "r²SCAN", "starting_structure": "a calculated one from the Alexandria database"}, "values": {"plasma_frequency_eV": 2.31, "rms_fermi_velocity_1e5_m_per_s": 2.53, "resistivity_times_mean_free_path_1e-16_ohm_m2": 25.0, "lowest_plasma_frequency_eV": 2.2, "highest_plasma_frequency_eV": 2.43, "resistivity_times_mean_free_path_along_best_axis_1e-16_ohm_m2": 22.5, "resistivity_times_mean_free_path_along_worst_axis_1e-16_ohm_m2": 27.9}, "ground_state": {"method": "r²SCAN", "program": "dft", "energy_above_hull_meV_per_atom": 41, "magnetic_order": "none"}, "notes_on_the_results": {"notes": ["The plasma frequency is 2.43 eV at 5° from a, 2.31 at 5° from the normal to the ab plane and 2.20 along b, with a root mean square of 2.31. On their own k-mesh, these sums have 0.94 states per eV and atom at the Fermi level.", "The resistivity times λ is 22.5 × 10⁻¹⁶ Ω m² at 8° from a, 25.3 at 8° from the normal to the ab plane and 27.9 along b, with a harmonic mean of 25.0."]}, "run_times": {"this_property": ["r²SCAN single point with band energies, 20 runs (12 atoms, 144 k-points): from 18 s (bands at 73 k-points) to 96 s (bands at 1,203 k-points) on 16 vCPUs (AMD EPYC), summing to 18 min.", "BoltzTraP2, band interpolation and Boltzmann transport, 4 runs (12 atoms): from 2 s (9 bands, 73 irreducible k-points) to 8 s (9 bands, 1,255 irreducible k-points) on 4 vCPUs (Intel Xeon), summing to 15 s.", "BoltzTraP2, band interpolation and Boltzmann transport, 2 runs (12 atoms, 10 bands): 48 s (3,437 irreducible k-points) and 7.9 min (9,625 irreducible k-points) on 32 vCPUs (AMD EPYC).", "Together these used 9.4 vCPU-hours."]}}